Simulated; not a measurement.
{"formula": "KAcSnS4", "space_group": "P2_1/m", "property": "Bader charges", "method": {"name": "r²SCAN+rVV10, with Bader's analysis of the density", "program": "our DFT code", "known_error": "In our tests on over 100 crystals, our DFT code's and VASP's mean charges of an element differed by 0.01 e in the median, and by about 0.3 e at most, in perchlorates, where our DFT code's match a calculation with all the electrons."}, "notes": ["Sites are numbered by element in the order of the structure's list, and are given only where an element's atoms differ by 0.05 e or more.", "A Bader charge is not an oxidation state: in a salt it's usually smaller, and in an alloy it also counts how the atoms share the space.", "Our own script averages the atoms' charges, and gives any maximum of the density on a bond between two like atoms of a non-metal or metalloid to those atoms.", "The values leave out spin–orbit coupling.", "The remaining notes are on the crystal's structure and ground state.", "The gap in r²SCAN+rVV10 is typically 20 to 30% too narrow, by our tests."], "values": {"mean_charges_e": {"K": 0.85, "Ac": 2.1, "Sn": 1.52, "S": -1.12}, "charges_of_unlike_sites_e": {"S1": -1.16, "S2": -1.09, "S3": -1.12}, "mean_basin_volumes_Å3": {"K": 22.0, "Ac": 24.8, "Sn": 17.5, "S": 34.3}}, "structure": {"cell": {"a": 7.062, "b": 6.864, "c": 8.697, "beta": 107.27}, "sites": [["K", "2e", 0.2353, 0.25, 0.4356], ["Ac", "2e", 0.2666, 0.25, 0.9405], ["Sn", "2e", 0.7225, 0.25, 0.8047], ["S", "2e", 0.9205, 0.25, 0.0825], ["S", "2e", 0.9267, 0.25, 0.6349], ["S", "4f", 0.493, 0.5135, 0.7685]], "relaxed_in": "r²SCAN+rVV10", "starting_structure": "a calculated one from the Alexandria database"}, "ground_state": {"method": "r²SCAN+rVV10", "program": "our DFT code", "energy_above_hull_meV_per_atom": 23, "magnetic_order": "none"}, "run_times": {"this_property": ["Our DFT code, r²SCAN+rVV10 single point with Bader charges (14 atoms, 96 k-points): 24 s on 16 vCPUs (Intel Xeon)."]}}